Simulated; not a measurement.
{"defect": "interstitial In", "place": "2.3 Å into the amorphous In₃GaZn₂O₈ from interface 1, amorphous In₃GaZn₂O₈ under amorphous HfO₂", "stack": "amorphous HfO₂ on amorphous In₃GaZn₂O₈", "series": ["interstitial In in a stack of amorphous HfO₂ on amorphous In₃GaZn₂O₈, by its depth at interface 1, amorphous In₃GaZn₂O₈ under amorphous HfO₂"], "model": "The clean cell has 260 atoms and is 11.0 × 11.0 Å in the plane. It repeats 14 Å of amorphous In₃GaZn₂O₈ and 12 Å of amorphous HfO₂, with no vacuum. The periodic stack has 14 Å of amorphous In₃GaZn₂O₈ and 12 Å of amorphous HfO₂, with two abrupt interfaces and no hydrogen. Both glasses were melted and quenched together, with walls to keep their cations from mixing, on the learned potential NEP89, and then annealed on the learned potential PET-MAD, while a restraint kept the layers from polarising along the normal. This one was chosen from 8 that r²SCAN relaxed, by their energies, gaps, built-in fields and odd coordinations. It was quenched as InGaZnO₄, and In then replaced half of the Ga, evenly in depth and on the sites with more neighbours. r²SCAN aged it by keeping whichever of 812 local disturbances lowered it, and relaxed its atoms and its period at a fixed area. The glass rearranged on that replacement, with atoms moving by up to 2.3 Å, so a site may have other neighbours than in the InGaZnO₄ stack. The disorder of so small a cell leaves a built-in field of about 0.4 V/nm in the amorphous In₃GaZn₂O₈, in r²SCAN. It is one model of many possible local structures.", "method": "Plane-wave PAW DFT in our DFT code, with waves that fade out about a cutoff of 510 eV and end at 561, the one k-point (¼, ¼, ¼) and 0.01 eV of Gaussian smearing. The meta-GGA r²SCAN and the screened hybrid HSE06 each relaxed all the atoms, at a fixed lattice. The learned potential PET-MAD, which knows no charge, relaxed 120 starts near this site and proposed 32 forms. Rough neutral single points, and then the relaxed states' orbitals, suggested which charges could be stable with the Fermi level between about -0.3 and 2.5 eV on HSE06's scale below. No charge past ±4 was tried, nor past ±2 in a cell that differs from the clean one only by an O atom or an added H. r²SCAN relaxed the likeliest forms, and some that were built by rule, with the charge +3, +2, +1 or 0. In each charge that it held, it also relaxed any new form among the lowest two that another learned potential found from those forms and 32 or more distortions. That search had two rounds, whose starts and forms are counted together, repeats included. The second had more and other distortions, and handed up to twice as many forms to r²SCAN. HSE06 relaxed the lowest of them and further starts, with the charge +3, +2, +1 or 0. Each charge's lowest state was then solved again, in every functional, with a free spin and a search for lower electronic states. A charge counts only if it stays at the defect. Its periodic images are removed by this study's own solution of Komsa and Pasquarello's model, with a Gaussian charge and a fitted dipole between layers of calculated permittivity, lined up at the far atoms. As a check, HSE06 relaxed each state again in a cell of twice the area, without that search. A layer's band edges are calculated apart, in the same functional on a k-mesh, and lined up by the potential at its inner atoms. They are the bulk material's, and lack a thin layer's confinement, though a monolayer's are those of the lone sheet. A crystal's have r²SCAN's shift from spin–orbit coupling, which nothing else has, and a glass's lie in the tails of its bands. No energy has vibrations or temperature.", "known_errors": "Against 10 measured levels of dangling bonds at Si and SiC under SiO₂, HSE06 was 0.58 eV off on average (28% of the gap). That failed our check, as it did no better between like cases than predicting no change. On Si its +1/0 levels were on average 0.31 eV too low (28%), and its 0/−1 levels 0.13 eV too high (12%). On SiC those of a C adatom over a second-layer C, which may not be the measured centre, were 2.01 eV too high (62%). Against 46 measured levels of main-group defects in bulk crystals, placed in the middle of such stacks' channels, HSE06 gave a value for 43, and was 0.13 eV off on average (7% of the gap). That missed our marks, but beat predicting no change between like cases. Against 24 measured levels of transition metals placed likewise, HSE06 was 0.18 eV off on average (13% of the gap). That passed our check. Against 9 measured levels in insulators, which are less surely assigned, HSE06 gave a value for 7, and was 0.54 eV off on average (8% of the insulator's calculated gap), mostly too low. That missed our marks, but beat predicting no change between like cases. Against 36 measured valence offsets at insulators, HSE06 was 0.73 eV off on average (36% of their size), mostly too low. That missed our marks, but beat predicting no change between like cases. HSE06's isotropic hyperfine couplings were a median of 22% from 9 measured ones. That missed our marks, but beat predicting no change between like cases. A 4×4 k-mesh moved r²SCAN's formation energies of seven defects by up to 0.03 eV (about 1%) in a stack on Si that is 12 Å wide, and a Si vacancy's by 0.18 eV (about 5%) in one of 11 Å. The search for forms had one round unless the method says two, and it can miss a lower one, above all in a glass. After one round, a harder search put some charge over 0.1 eV lower in r²SCAN in 18 of 70 random defects, by 0.55 eV on average (19% of those formation energies) and up to 1.3. After two, a third round did so in 8 of 50 others, by 0.47 eV on average (23% of those formation energies) and up to 1.0. A state with fewer than two unpaired electrons had our DFT code's light search for lower electronic states, and its standard one lowered none of 180 such states. In 139 defects, VASP's r²SCAN levels on the same structures differed by 0.02 eV on average (0.8% of the first layer's HSE06 gap).", "notes": ["In HSE06 these atoms have left their sites in the clean stack, by up to 1.9 Å: in charge +3 and +1, O114. The energies and levels of such a charge include that rearrangement.", "A level within about 1 eV of an edge of amorphous In₃GaZn₂O₈ may be that of a carrier which the glass traps by itself, beside the defect.", "At a level outside the gap of amorphous In₃GaZn₂O₈, one of the two charges would in time give its carrier to those bands. It stays at the defect here, since this thin cell's gap is wider or its own atoms hold it.", "In the cell of twice the area, the stack rearranged far from the defect in charge +1, so that gives no check."], "conventions": "Edges, levels and orbitals count from each functional's own valence edge of amorphous In₃GaZn₂O₈, where that layer comes nearest to the defect. A formation energy has the Fermi level there, and exchanges atoms with tetragonal In. A solid element has its r²SCAN structure, a dense k-mesh, and no spin unless it's Cr, Mn, Fe, Co or Ni. A hybrid's energy for a metal is a doubtful zero, as the program often warned there of an unstable state, and its search lowered Co and Ni by 0.1 to 0.3 eV an atom. Atoms keep their numbers in the clean stack. The near atoms' places count from the defect's centre, with z across the layers. Each is at its periodic image nearest that, so a bond may cross the cell's edge. An IAO charge is an atom's charge in our DFT code's intrinsic atomic orbitals. A distortion includes any shift of whole layers against each other, which so small a cell can exaggerate.", "band_edges_eV": {"HSE06": {"amorphous In₃GaZn₂O₈": {"valence": 0.0, "conduction": 2.26}, "amorphous HfO₂": {"valence": -0.32, "conduction": 5.23}}, "HISS": {"amorphous In₃GaZn₂O₈": {"valence": 0.0, "conduction": 3.19}, "amorphous HfO₂": {"valence": -0.37, "conduction": 5.99}}, "TASK": {"amorphous In₃GaZn₂O₈": {"valence": 0.0, "conduction": 2.07}, "amorphous HfO₂": {"valence": -0.49, "conduction": 4.82}}, "r²SCAN": {"amorphous In₃GaZn₂O₈": {"valence": 0.0, "conduction": 1.18}, "amorphous HfO₂": {"valence": -0.42, "conduction": 4.02}}}, "lowest held charges as the Fermi level rises through the gap of amorphous In₃GaZn₂O₈": {"HSE06": ["+3"], "HISS": ["+3", "+1"], "TASK": ["+3", "+1"], "r²SCAN": ["+3"]}, "charge_transition_levels": [{"charges": "+3/+1", "eV": {"HSE06": 2.33, "HISS": 2.96, "TASK": 1.46, "r²SCAN": 1.44}, "against amorphous In₃GaZn₂O₈": {"over the conduction edge": ["HSE06", "r²SCAN"], "in the gap": ["HISS", "TASK"]}, "in_HSE06": {"both_charges_can_be_the_lowest": true, "note": "The two charges differ in their bonds, so the distortion and any relaxation energy include that rebonding, which may have a barrier.", "from the edges of amorphous In₃GaZn₂O₈, eV": {"over_valence": 2.33, "under_conduction": -0.07}, "from the edges of amorphous HfO₂, eV": {"over_valence": 2.66, "under_conduction": 2.9}}}], "charge_states": [{"charge": "+3", "formation_energy_eV": {"HSE06": -5.73, "HISS": -7.46, "r²SCAN": -3.45}, "in_HSE06": {"net_spin_moment_mu_B": 0, "atoms": [{"atom": "In261", "bonds_angstrom": {"O114": 2.053, "O257": 2.093, "O209": 2.113, "O104": 2.132, "O78": 2.2}, "iao_charge": 1.19}, {"atom": "In9", "bonds_angstrom": {"O132": 2.068, "O260": 2.098, "O65": 2.157, "O250": 2.272, "O83": 2.29, "O218": 2.446}, "iao_charge": 1.21, "iao_charge_in_the_clean_stack": 1.18}, {"atom": "O121", "bonds_angstrom": {"Zn59": 1.954, "Ga19": 1.996, "In29": 2.131}, "bond_angles_degrees": [99.5, 104.8, 105.9], "iao_charge": -0.95, "iao_charge_in_the_clean_stack": -0.94}, {"atom": "Ga20", "bonds_angstrom": {"O83": 1.872, "O218": 1.935, "O227": 1.955, "O82": 1.986, "O112": 2.023}, "iao_charge": 1.05, "iao_charge_in_the_clean_stack": 1.03}, {"atom": "O197", "bonds_angstrom": {"In29": 2.069, "In33": 2.087, "In30": 2.155}, "bond_angles_degrees": [103.2, 113.6, 127.7], "iao_charge": -0.83, "iao_charge_in_the_clean_stack": -0.8}, {"atom": "In23", "bonds_angstrom": {"O90": 2.072, "O79": 2.077, "O259": 2.124, "O212": 2.181, "O196": 2.233}, "iao_charge": 1.21, "iao_charge_in_the_clean_stack": 1.15}, {"atom": "O114", "bonds_angstrom": {"Hf161": 2.047, "In261": 2.053, "In33": 2.18}, "bond_angles_degrees": [101.0, 102.8, 104.9], "iao_charge": -0.82, "iao_charge_in_the_clean_stack": -0.96}, {"atom": "In34", "bonds_angstrom": {"O188": 2.027, "O196": 2.098, "O209": 2.102, "O115": 2.131, "O95": 2.411, "O119": 2.449}, "iao_charge": 1.19, "iao_charge_in_the_clean_stack": 1.19}], "new_bonds_angstrom": {"Ga11–O195": 2.2, "In34–O119": 2.45, "Zn49–O99": 2.21, "Zn51–O85": 2.05, "O78–In261": 2.2, "O104–In261": 2.13, "O114–Hf161": 2.05, "O114–In261": 2.05, "O209–In261": 2.11, "O257–In261": 2.09}, "broken_bonds_angstrom": {"In9–O121": 2.79, "Ga20–O197": 2.79, "In23–O114": 3.55, "In34–O114": 4.22, "Zn51–O114": 3.57, "O104–Hf161": 2.85}, "largest_move_of_a_host_atom_angstrom": {"within 5 Å": 1.91, "beyond": 0.54}, "included_correction_for_periodic_images_eV": 0.48, "near_atoms_angstrom": {"In261": [-0.25, -0.07, 0.28], "O209": [0.71, -0.73, -1.49], "O114": [1.27, -1.14, 1.15], "O257": [0.01, 1.46, 1.68], "O104": [-1.23, -1.94, 0.02], "O78": [-2.15, 1.03, 0.22], "O95": [1.67, 2.34, -0.75], "Zn59": [-0.85, -1.43, -2.53], "In33": [1.95, -2.34, -0.54], "In34": [1.67, 0.78, -2.59], "Zn51": [1.65, 2.41, 1.29], "Ga11": [-1.63, 2.45, 1.35], "O80": [-2.47, -0.42, -2.16], "O210": [-1.03, -0.94, 3.04], "In28": [-3.15, -1.15, -0.2], "Hf161": [0.33, -2.51, 2.34], "O188": [-0.14, 1.31, -3.33], "Ga19": [-1.2, -3.78, -0.5], "O79": [3.74, -1.55, -1.29], "In23": [4.25, 0.18, -0.26], "O121": [-1.23, -3.34, -2.44], "O196": [3.66, 1.25, -2.12], "O115": [2.54, -0.65, -3.9], "O197": [2.28, -3.46, -2.27], "O259": [4.47, -1.33, 1.22], "O90": [-4.77, 0.07, -0.86], "O212": [4.56, 2.29, 0.18], "O132": [-4.36, -2.49, -1.35], "In29": [0.57, -4.32, -3.04], "O119": [2.42, 2.24, -4.41], "O250": [-2.82, -4.71, -0.56], "In30": [3.78, -2.31, -3.31], "O227": [2.85, 4.73, -0.75], "O65": [-3.64, -2.67, -4.02], "In9": [-3.9, -4.16, -2.48], "O82": [4.54, -4.35, 0.07], "O112": [4.11, 3.98, -2.72], "Ga20": [4.29, -5.31, -1.65], "O83": [4.89, -4.2, -3.04], "O218": [-4.95, 4.99, -1.26], "O260": [-3.63, 5.2, -3.76]}}, "change of HSE06's formation energy in a cell of twice the area, eV": 0.01, "higher_forms_without_the_electronic_search": {"HSE06": [{"eV_higher": 0.26, "net_spin_moment_mu_B": 0, "new_bonds_angstrom": {"In5–O260": 2.41, "Ga11–O195": 2.21, "In29–O209": 2.24, "Zn51–O85": 2.08, "Zn59–O188": 2.29, "O78–In261": 2.31, "O104–In261": 2.14, "O114–In261": 2.12, "O188–In261": 2.11, "O257–In261": 2.07}, "broken_bonds_angstrom": {"In5–O195": 3.02, "In9–O218": 2.95, "In34–O95": 2.79, "Zn45–O188": 3.61, "Zn47–O188": 3.64, "Zn51–O114": 3.24}}], "r²SCAN": [{"eV_higher": 0.25, "net_spin_moment_mu_B": 0, "new_bonds_angstrom": {"In5–O260": 2.42, "In29–O209": 2.2, "O78–In261": 2.3, "O104–In261": 2.09, "O114–In261": 2.15, "Hf144–O195": 2.67, "O188–In261": 2.09, "O257–In261": 2.15}, "broken_bonds_angstrom": {"In5–O195": 3.23, "In34–O209": 2.93, "Zn45–O188": 3.48, "Zn47–O188": 3.53}}, {"eV_higher": 0.3, "net_spin_moment_mu_B": 0, "new_bonds_angstrom": {"In29–O209": 2.21, "In34–O119": 2.46, "O78–In261": 2.26, "O104–In261": 2.1, "O114–In261": 2.16, "O188–In261": 2.1, "O257–In261": 2.15}, "broken_bonds_angstrom": {"In34–O209": 2.92, "Zn45–O188": 3.44, "Zn47–O188": 3.47}}, {"eV_higher": 0.52, "net_spin_moment_mu_B": 0, "new_bonds_angstrom": {"In34–O119": 2.4, "O78–In261": 2.15, "O104–In261": 2.08, "O114–Hf161": 2.24, "O114–In261": 2.12, "O209–In261": 2.14, "O257–In261": 2.17}, "broken_bonds_angstrom": {"In9–O121": 3.0, "In23–O114": 3.5, "In28–O78": 2.59, "In34–O114": 4.07}}, {"eV_higher": 0.56, "net_spin_moment_mu_B": 0, "new_bonds_angstrom": {"In34–O119": 2.42, "O78–In261": 2.27, "O104–In261": 2.1, "O114–In261": 2.18, "O209–In261": 2.13, "O257–In261": 2.14}, "broken_bonds_angstrom": {"In9–O121": 2.81, "In34–O114": 3.17}}]}}, {"charge": "+1", "formation_energy_eV": {"HSE06": -1.06, "HISS": -1.54, "r²SCAN": -0.58}, "in_HSE06": {"net_spin_moment_mu_B": 0, "atoms": [{"atom": "In261", "bonds_angstrom": {"O114": 2.079, "O257": 2.177, "O104": 2.238, "O78": 2.476, "In34": 2.752}, "iao_charge": 0.78}, {"atom": "In23", "bonds_angstrom": {"O90": 2.078, "O79": 2.096, "O259": 2.132, "O196": 2.198, "O212": 2.204}, "iao_charge": 1.19, "iao_charge_in_the_clean_stack": 1.15}, {"atom": "O114", "bonds_angstrom": {"Hf161": 2.02, "In261": 2.079, "In33": 2.243}, "bond_angles_degrees": [102.6, 103.1, 111.5], "iao_charge": -0.82, "iao_charge_in_the_clean_stack": -0.96}, {"atom": "In34", "bonds_angstrom": {"O188": 2.085, "O115": 2.158, "O196": 2.21, "In261": 2.752}, "bond_angles_degrees": [77.8, 95.1, 100.4, 119.0, 123.6, 144.3], "iao_charge": 0.88, "iao_charge_in_the_clean_stack": 1.19}, {"atom": "O95", "bonds_angstrom": {"Ga12": 1.922, "Zn51": 1.949, "In26": 2.067}, "bond_angles_degrees": [99.2, 103.5, 108.7], "iao_charge": -0.95, "iao_charge_in_the_clean_stack": -0.92}, {"atom": "O209", "bonds_angstrom": {"Zn59": 1.936, "In33": 2.102, "In29": 2.233}, "bond_angles_degrees": [91.8, 93.6, 139.1], "iao_charge": -0.97, "iao_charge_in_the_clean_stack": -0.98}, {"atom": "Zn51", "bonds_angstrom": {"O113": 1.922, "O95": 1.949, "O257": 1.956, "O85": 2.055}, "bond_angles_degrees": [102.9, 103.6, 104.7, 107.7, 113.1, 125.0], "iao_charge": 1.51, "iao_charge_in_the_clean_stack": 1.53}, {"atom": "O104", "bonds_angstrom": {"Ga19": 1.903, "In28": 2.087, "In261": 2.238}, "bond_angles_degrees": [97.6, 110.2, 148.3], "iao_charge": -0.85, "iao_charge_in_the_clean_stack": -0.84}], "new_bonds_angstrom": {"In15–O250": 2.35, "In29–O209": 2.23, "In34–In261": 2.75, "Zn51–O85": 2.06, "O78–In261": 2.48, "O104–In261": 2.24, "O114–Hf161": 2.02, "O114–In261": 2.08, "O257–In261": 2.18}, "broken_bonds_angstrom": {"In23–O114": 3.5, "In34–O95": 2.68, "In34–O114": 3.69, "In34–O209": 2.54, "Zn51–O114": 3.71, "O104–Hf161": 2.83}, "largest_move_of_a_host_atom_angstrom": {"within 5 Å": 1.86, "beyond": 0.5}, "localised_orbitals": [{"eV": 0.87, "spin": "both", "filling": 1.0, "share_on_the_near_atoms": 0.81, "largest_shares": {"In261": 0.23, "In34": 0.16, "O209": 0.09, "O188": 0.09}}], "included_correction_for_periodic_images_eV": 0.05, "near_atoms_angstrom": {"In261": [0.0, 0.0, 0.0], "O114": [1.31, -1.25, 1.02], "O257": [0.01, 1.38, 1.68], "O104": [-1.18, -1.9, -0.03], "O78": [-2.23, 1.06, 0.21], "In34": [1.49, 0.37, -2.28], "O95": [1.67, 2.48, -0.63], "O209": [0.81, -2.07, -2.19], "Ga11": [-1.58, 2.4, 1.32], "Zn51": [1.62, 2.44, 1.31], "Zn59": [-1.05, -1.67, -2.57], "In28": [-3.08, -1.04, -0.17], "O80": [-2.44, -0.42, -2.17], "O210": [-1.02, -0.95, 3.07], "In33": [2.0, -2.67, -0.57], "Hf161": [0.33, -2.46, 2.3], "O188": [-0.06, 1.24, -3.38], "Ga19": [-1.26, -3.75, -0.46], "O113": [2.98, 1.66, 2.44], "In23": [4.21, 0.16, -0.34], "O79": [3.7, -1.62, -1.31], "O196": [3.51, 1.26, -2.11], "In26": [0.68, 4.24, -1.1], "O115": [2.57, -0.63, -3.86], "Ga12": [3.45, 2.98, -1.19], "O259": [4.5, -1.3, 1.19], "O90": [-4.78, 0.09, -0.88], "O85": [1.48, 4.37, 1.98], "O212": [4.56, 2.28, 0.18], "In29": [0.66, -4.16, -2.95]}}, "higher_forms_without_the_electronic_search": {"r²SCAN": [{"eV_higher": 0.43, "net_spin_moment_mu_B": 0, "new_bonds_angstrom": {"In5–O260": 2.45, "In34–In261": 2.86, "Zn59–In261": 2.99, "O78–In261": 2.44, "O104–In261": 2.2, "O114–In261": 2.37, "Hf144–O195": 2.52, "O257–In261": 2.29}, "broken_bonds_angstrom": {"In5–O195": 3.32}}]}}], "charges_tried_and_not_held": {"HSE06": {"+2": "an electron lay in the stack's own empty states, wholly or in part", "0": "an electron lay in the stack's own empty states, wholly or in part"}, "r²SCAN": {"+2": "an electron lay in the stack's own empty states, wholly or in part", "0": "an electron lay in the stack's own empty states, wholly or in part"}}, "agreement_of_the_functionals": {"formation_energies_of_one_sign": "2 of 2"}, "run_times": ["r²SCAN relaxation in our DFT code, 12 runs (260 to 261 atoms): 135 to 851 s each on 16 vCPUs (AMD EPYC, Intel Xeon).", "search of the defect's forms with the learned potential PET-MAD, 2 runs (261 atoms): 377 to 628 s each on 16 vCPUs (AMD EPYC, Intel Xeon).", "r²SCAN single point with a search for lower states in our DFT code, 3 runs (260 to 261 atoms): 178 to 216 s each on 32 vCPUs (AMD EPYC).", "r²SCAN rough single points on the proposed forms in our DFT code, 8 runs (261 atoms): 147 to 539 s each on 16 vCPUs (AMD EPYC, Intel Xeon).", "relaxations with a learned potential, and not DFT, 4 runs (261 atoms): 11 to 24 s each on one shared H100.", "r²SCAN relaxation in our DFT code, 11 runs (260 to 261 atoms): 14 to 27 s each on one H100.", "r²SCAN single point with a search for lower states in our DFT code, 2 runs (261 atoms): 19 s each on one H100.", "HSE06 relaxation in our DFT code (260 atoms): 35 s on one H200.", "HSE06 single point with a search for lower states in our DFT code (260 atoms): 1,199 s on 32 vCPUs (AMD EPYC).", "HSE06 relaxation in our DFT code, 9 runs (261 to 521 atoms): 28 to 78 s each on one H100.", "HSE06 single point with a search for lower states in our DFT code, 2 runs (261 atoms): 65 to 72 s each on one H100.", "HISS single point with a search for lower states in our DFT code, 2 runs (261 atoms): 95 to 108 s each on one H100.", "HISS single point with a search for lower states in our DFT code (260 atoms): 1,479 s on 32 vCPUs (AMD EPYC).", "TASK single point with a search for lower states in our DFT code, 2 runs (261 atoms): 20 to 36 s each on one H100.", "TASK single point with a search for lower states in our DFT code (260 atoms): 177 s on 32 vCPUs (AMD EPYC)."]}